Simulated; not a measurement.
{"formula": "La2Ir2Al3", "space_group": "C2/m", "property": "electric field gradients and quadrupole couplings", "method": {"name": "r²SCAN", "program": "our DFT code", "known_error": "These runs use's own PAW data, which differ from the ground state's."}, "notes": ["The gradients are for atoms at rest. Vzz is the tensor's principal value of largest size. A coupling is the size of eQVzz/h, for the isotope's tabulated quadrupole moment Q (Stone, IAEA, INDC(NDS)-0833, 2021). A site's number counts its element's sites in the structure's order.", "Spin–orbit coupling is left out, which can move the gradients at and beside Ir. In our tests it moved some heavy elements' by next to nothing, and Bi's in Bi₂Se₃ by over half."], "caution": "Some of these results are doubtful; see the notes after them.", "values": {"sites": {"La": {"Vzz_1e21_V_per_m2": -20.2, "asymmetry": 0.52, "isotope": "139La", "quadrupole_coupling_size_MHz": 101, "highest_NQR_line_MHz": 21.0}, "Ir": {"Vzz_1e21_V_per_m2": 25.0, "asymmetry": 0.4, "Vzz_axis": "at 82° to its shortest bond (to Al)", "isotope": "191Ir", "quadrupole_coupling_size_MHz": 493, "highest_NQR_line_MHz": 253}, "Al1": {"Vzz_1e21_V_per_m2": 4.21, "asymmetry": 0.74, "isotope": "27Al", "quadrupole_coupling_size_MHz": 14.9, "highest_NQR_line_MHz": 4.12}, "Al2": {"Vzz_1e21_V_per_m2": 2.56, "asymmetry": 0.55, "isotope": "27Al", "quadrupole_coupling_size_MHz": 9.09, "highest_NQR_line_MHz": 2.59}}}, "structure": {"cell": {"a": 10.888, "b": 4.156, "c": 7.372, "beta": 118.45}, "sites": [["La", "4i", 0.36, 0, 0.2357], ["Ir", "4i", 0.3696, 0, 0.7924], ["Al", "2a", 0, 0, 0], ["Al", "4i", 0.153, 0, 0.4329]], "relaxed_in": "r²SCAN", "starting_structure": "a calculated one from the Alexandria database"}, "ground_state": {"method": "r²SCAN", "program": "our DFT code", "energy_above_hull_meV_per_atom": 15, "magnetic_order": "none"}, "repeats": [{"of": "a calculation of field gradients", "report": ["Electric field gradients at Ir, by VASP in r²SCAN, for the crystal at rest. Vzz is the tensor's principal value of largest size, in 10²¹ V/m², and η its asymmetry. C_Q is the size of eQVzz/h, for ¹⁹¹Ir, which has spin 3/2 and Q = +816 mb. Every atom is held where it was in our DFT code's calculation of the field gradients.", "Ir: Vzz = +30.5 at 82° to its shortest bond (to Al) and η = 0.44, so ¹⁹¹Ir has C_Q = 602 MHz and its NQR line at 310 MHz.", "Vzz at other sites: La −19.5, Al1 +3.89, Al2 +2.34.", "Spin–orbit coupling is left out, which can move the gradients at and beside Ir.", "The number of sites follows from the structure, which the repeat holds, so it isn't checked.", "In our repeats of about 150 crystals, VASP's gradients of over 10²¹ V/m² at Os to Hg differed in size from those of our DFT code by a median 19%, and were the larger four times in five."]}], "notes_on_the_results": {"notes": ["By Löwdin's projections in our DFT code, Ir's d orbitals hold 8.14 electrons, and dxy + dx²−y² − (dxz + dyz)/2 − dz² is −0.06, with z along the axis of Vzz. These counts move charge from anions to cations, so they compare only between sites with like neighbours, and to about 0.03 electron. A positive imbalance makes Vzz more positive, but uneven p orbitals, which aren't counted, often outweigh it.", "The gradient at Ir is less sure than the known error says.", "At La, Al1 and Al2, a coarser mesh of k-points may change the gradient by up to a quarter, or by 0.04 × 10²¹ V/m² where it is small."]}, "run_times": {"this_property": ["Our DFT code, r²SCAN single point with electric field gradients (7 atoms, 2,673 k-points): 4.3 min on 4 vCPUs (Intel Xeon).", "Our DFT code, r²SCAN single point with electric field gradients on a coarser k-mesh as a check (7 atoms, 1,323 k-points): 35 s on 4 vCPUs (Intel Xeon).", "Our DFT code, r²SCAN single point (7 atoms, 672 k-points): 11 s on 16 vCPUs (AMD EPYC).", "Together these used 23 vCPU-minutes."]}}